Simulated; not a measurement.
{"formula": "KSr(CO3)F", "space_group": "P-6m2", "property": "Seebeck coefficient against doping and temperature", "of": {"carriers": "holes"}, "method": {"name": "Boltzmann equation at a constant relaxation time, on r²SCAN's bands with spin–orbit coupling", "program": "The DFT code and BoltzTraP2 26.3.1", "known_error": "In our only tests with gaps over 1 eV in r²SCAN, on three oxides and TiCoSb, whose gaps reach 2.2 eV, it fell short of all 14 measured coefficients, typically by a third."}, "notes": ["BoltzTraP2 interpolated the bands from 60 k-points that symmetry leaves distinct, and misses further points near the edges by about 1 meV.", "Each mass is that of one parabolic band with as many holes and the same conductivity or Seebeck coefficient.", "While one sign of carrier conducts, the coefficient depends on how the relaxation time changes with energy, and not on its length. The second set of values has scattering in proportion to the density of states, which in doped crystals missed measurements by more, nearly always falling short, and sometimes had the wrong sign.", "The highest power factor is sought among the dopings of 10¹⁷ to 10²¹ per cm³ that give the coefficient the carriers' own sign, and leave the Fermi level within 0.5 eV of the gap.", "Doping only moves the Fermi level in the static crystal's bands, which is crude at 10²¹ per cm³. Phonon drag and polarons are left out, and whether the crystal can be so doped or so heated isn't calculated.", "The remaining notes are on the crystal's structure and ground state.", "The gap in r²SCAN is typically 20 to 30% too narrow, by our tests."], "caution": "Some of these results are doubtful; see the notes after them.", "structure": {"cell": {"a": 5.247, "c": 4.71}, "sites": [["K", "1a", 0, 0, 0], ["Sr", "1d", "1/3", "2/3", 0.5], ["C", "1f", "2/3", "1/3", 0.5], ["O", "3k", 0.8086, 0.1914, 0.5], ["F", "1c", "1/3", "2/3", 0]], "relaxed_in": "r²SCAN", "starting_structure": "a measured one from the Crystallography Open Database"}, "values": {"net_doping_per_cm3": [1e+18, 1e+19, 1e+20, 1e+21], "seebeck_coefficient_microvolt_per_K": {"300 K": [663, 465, 267, 80], "600 K": [722, 524, 326, 130], "900 K": [754, 556, 358, 160]}, "seebeck_coefficient_with_scattering_by_density_of_states_microvolt_per_K": {"300 K": [653, 454, 257, 70], "600 K": [707, 509, 310, 112], "900 K": [735, 536, 338, 137]}, "seebeck_coefficient_by_axis_microvolt_per_K": {"a": {"300 K": [663, 465, 267, 80], "600 K": [722, 524, 326, 130], "900 K": [754, 556, 358, 160]}, "c": {"300 K": [559, 360, 159, -64], "600 K": [618, 419, 220, 44], "900 K": [707, 509, 316, 191]}}, "conductivity_over_relaxation_time_1e18_per_ohm_m_s": {"300 K": [0.013, 0.13, 1.3, 12], "600 K": [0.012, 0.12, 1.2, 11], "900 K": [0.011, 0.11, 1.1, 9.7]}, "conductivity_over_relaxation_time_by_axis_1e18_per_ohm_m_s": {"a": {"300 K": [0.02, 0.2, 2.0, 18], "600 K": [0.018, 0.18, 1.8, 17], "900 K": [0.016, 0.16, 1.6, 15]}, "c": {"300 K": [2.4e-06, 2.3e-05, 0.00019, 0.00033], "600 K": [9.1e-07, 9e-06, 8.1e-05, 0.0003], "900 K": [5.4e-07, 5.4e-06, 5.1e-05, 0.00033]}}, "fermi_level_below_the_valence_band_top_eV": {"300 K": [-0.15, -0.09, -0.02, 0.08], "600 K": [-0.33, -0.21, -0.09, 0.06], "900 K": [-0.54, -0.36, -0.18, 0.03]}, "conductivity_mass_in_electron_masses": {"300 K": [2.1, 2.1, 2.1, 2.3], "600 K": [2.3, 2.4, 2.4, 2.6], "900 K": [2.6, 2.7, 2.7, 2.9]}, "seebeck_mass_in_electron_masses": {"300 K": [3.7, 3.7, 3.6, 2.8], "600 K": [2.9, 2.9, 2.9, 2.5], "900 K": [2.5, 2.5, 2.5, 2.2]}, "highest_power_factor_over_relaxation_time_1e10_W_per_m_K2_s": {"300 K": 12, "600 K": 20, "900 K": 25}, "doping_at_that_power_factor_per_cm3": {"300 K": 3e+20, "600 K": 6e+20, "900 K": 8e+20}, "seebeck_coefficient_at_that_power_factor_microvolt_per_K": {"300 K": 172, "600 K": 178, "900 K": 183}, "gap_of_these_bands_eV": 4.72}, "ground_state": {"method": "r²SCAN", "program": "dft", "energy_above_hull_meV_per_atom": 8, "magnetic_order": "none"}, "notes_on_the_results": {"notes": ["The bands have a gap of 4.72 eV, against a gap of 4.72 eV without spin–orbit coupling.", "Within 0.3 eV of their top, the valence bands have maxima at A (one valley). Valleys with a barrier of under 15 meV between them count as one.", "The values without an axis are for grains of all orientations side by side. It can conduct under 5% as well along c as it does at best, so the coefficient there is of little use."]}, "run_times": {"this_property": ["r²SCAN+SOC single point with band energies, 2 runs (7 atoms, 5×5×5 k-mesh): 8 s (bands at 40 k-points) and 12 s (bands at 52 k-points) on 16 vCPUs (AMD EPYC).", "BoltzTraP2, band interpolation and Boltzmann transport (7 atoms, 4 bands, 60 irreducible k-points): 4 s on 4 vCPUs (AMD EPYC).", "BoltzTraP2, band interpolation and search for valleys (7 atoms, 4 bands, 60 irreducible k-points): 2 s on 4 vCPUs (AMD EPYC).", "Together these used 5.7 vCPU-minutes."]}}